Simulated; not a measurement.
{"formula": "Nb6CrRh", "space_group": "I4/mmm", "property": "relaxed structure and formation energy", "method": {"name": "r²SCAN", "program": "dft", "known_error": "On alloys and other crystals with few anions or none in our tests, it missed measured formation enthalpies by 0.05 eV per atom and volumes by 1.5% on average. Its competing phases and elements may have used any of our builds. Put on one zero, their energies agreed within 0.13 meV per atom in nine of ten, but about one magnetic run in fifty ended in another state."}, "notes": ["A learned potential took the relaxation's first steps, and DFT finished it. No distortion of lower symmetry was looked for, except any that an order of spins or orbitals brings, so the crystal may be unstable against one.", "The hull is built from a list of measured and predicted phases of these elements, in the same method. Most of those were relaxed by a learned potential and then loosely by DFT, which in a few left the potential's cell as it was.", "In our tests the cohesive energies of 22 transition metals missed by 0.4 eV per atom on average, and a compound carries its elements' errors in proportion.", "The states at the Fermi level are averaged over about 0.1 eV.", "A label such as Nb1 counts that element's sites, in the structure's order.", "The formation energy is relative to bcc Nb, antiferromagnetic bcc Cr and fcc Rh.", "Our list of phases has no other structure of this formula, so none was compared.", "r²SCAN puts the magnetic metals Cr, Fe and Co too low in energy beside many of their compounds, so one that has been made can seem unstable, most of all where that element is among its competing phases. In our tests, the formation energies of CoSb, Co₂P, Zr₂Co, HfCo₂, FeGe, FeSi and Cr₃Si lay about 0.1 to 0.2 eV per atom above measured ones, but those of Pt's alloys with Cr or Fe (CrPt₃, FePt, FePt₃ and Fe₃Pt) lay about as far below."], "values": {"formation_energy_eV_per_atom": -0.059, "energy_above_hull_meV_per_atom": 109, "cohesive_energy_eV_per_atom": 6.0, "band_gap_eV": 0.0, "states_at_fermi_level_per_eV_per_atom": 0.69, "unenhanced_sommerfeld_coefficient_mJ_per_K2_per_mol_of_atoms": 1.62, "density_g_per_cm3": 8.87, "volume_Å3_per_atom": 16.68, "magnetic_order": "none", "dimensions_of_bonding": 3, "is_polar": false, "nearest_neighbours_Å": {"Nb–Cr": 2.76, "Nb–Rh": 2.76, "Nb–Nb": 2.8}, "neighbours": {"Nb1": "12 Nb (4 at 2.80, 4 at 2.84 and 4 at 3.22 Å), 1 Cr at 3.19 Å and 1 Rh at 3.27 Å", "Nb2": "2 Cr at 2.76 Å, 2 Rh at 2.76 Å and 10 Nb at 2.80 to 3.33 Å", "Cr": "10 Nb (8 at 2.76 and 2 at 3.19 Å) and 4 Rh at 3.21 Å", "Rh": "10 Nb (8 at 2.76 and 2 at 3.27 Å) and 4 Cr at 3.21 Å"}, "lowest_mixture_of_other_formulas": [{"formula": "Nb8Rh", "space_group": "I4/mmm", "share_of_atoms": 0.675, "formation_energy_eV_per_atom": -0.157, "structure_is_from": "OQMD"}, {"formula": "Nb3Rh", "space_group": "Pm-3n", "share_of_atoms": 0.2, "formation_energy_eV_per_atom": -0.315, "structure_is_from": "the Materials Project"}, {"formula": "Cr", "share_of_atoms": 0.125}], "energy_above_that_mixture_meV_per_atom": 109}, "structure": {"cell": {"a": 4.546, "c": 12.914}, "sites": [["Nb", "4e", 0, 0, 0.2471], ["Nb", "8g", 0, 0.5, 0.121], ["Cr", "2a", 0, 0, 0], ["Rh", "2b", 0, 0, 0.5]], "relaxed_in": "r²SCAN", "before_relaxation": {"source": "a calculated one from the Alexandria database", "space_group": "I4/mmm", "cell": {"a": 4.579, "c": 12.963}, "sites": [["Nb", "4e", 0, 0, 0.2469], ["Nb", "8g", 0, 0.5, 0.121], ["Cr", "2a", 0, 0, 0], ["Rh", "2b", 0, 0, 0.5]]}}, "notes_on_the_results": {"notes": ["No lower state came from starting with parallel or opposed spins."]}, "run_times": {"relaxation_and_ground_state": ["The learned potential PET-OMat, first guess at the structure, which DFT may not use (8 atoms): 7 s on 4 vCPUs (AMD EPYC).", "r²SCAN single point, 13 runs: from 8 s (8 atoms, 288 k-points, light settings) to 43 s (16 atoms, 128 k-points, spin-polarised, light settings) on 4 vCPUs (Intel Xeon), summing to 4.5 min.", "r²SCAN single point, 4 runs (16 atoms, spin-polarised, light settings): from 14 s to 42 s (both of those: 144 k-points) on 16 vCPUs, summing to 1.7 min.", "r²SCAN relaxation (8 atoms, 256 k-points, 5 steps): 16 s on 4 vCPUs (Intel Xeon).", "r²SCAN relaxation, 4 runs (spin-polarised): from 19 s (8 atoms, 243 k-points, 8 steps) to 2.3 min (16 atoms, 128 k-points, 9 steps) on 16 vCPUs (Intel Xeon), summing to 4.3 min.", "r²SCAN single point with band energies (8 atoms, 400 k-points, bands at 153 k-points): 26 s on 4 vCPUs (Intel Xeon).", "Together these used 2.0 vCPU-hours."]}}